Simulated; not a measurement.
{"formula": "Ag2NiCr2Se6", "space_group": "C2/m", "property": "orbital make-up of the electronic states", "method": {"name": "r²SCAN, with Löwdin's projections of the states", "program": "our DFT code", "known_error": "In our tests on 61 crystals, our DFT code and VASP agreed within 0.05 eV on a centre and 1 point on a share nine times in ten, but another choice of orbitals often changes a share by 10 to 60% of itself, and typically moves a centre by 0.1 eV, or by 0.3 for an early metal's d and 0.7 for a metal's p."}, "notes": ["Our DFT code projects the states on free atoms' orbitals, made orthogonal by Löwdin's method, and our own script averages over energy, so counts and shares are approximate.", "A shell's centre is the mean energy of the middle 80% of its filled states, over all its element's atoms, and its marks are the means around their 10% and 90% points. Its count includes its share of the bonds, so a formally empty shell has one too.", "Energies are from the Fermi level, and states are counted down to −12 eV, or −17 for Cr 3d and Se 4p. A shell may have gaps between its marks, so its centre is a mean and needn't be a level. Weight in a distant band can pull a mark far out, and the centre too.", "Densities of states are of both spins, and are converged to about 5%, except beside narrow peaks and in dips. Those at the Fermi level are averaged over about 0.1 eV, so beside a steep edge they take in its tail.", "The rest of the states lies in shells that aren't named, such as most elements' outer s, or in no orbital, as between the atoms. Most metals' empty p shells aren't projected on, so their neighbours' counts and shares take in part of that weight.", "These states are calculated without spin–orbit coupling, which would split Se 4p.", "The remaining notes are on the crystal's structure and ground state.", "r²SCAN can give a metal moments that are too large, or that the real one lacks, and can choose the wrong order."], "caution": "The crystal's structure or ground state is in some doubt; see the notes after the results.", "values": {"filled_shells": {"Ag 4d": {"electrons_per_atom": 9.8, "centre_eV": -3.95, "lower_mark_eV": -5.0, "upper_mark_eV": -2.5}, "Ni 3d": {"electrons_per_atom": 8.6, "centre_eV": -2.74, "lower_mark_eV": -4.3, "upper_mark_eV": -1.6}, "Cr 3d": {"electrons_per_atom": 4.7, "centre_eV": -2.3, "lower_mark_eV": -5.1, "upper_mark_eV": -1.1}, "Se 4p": {"electrons_per_atom": 4.6, "centre_eV": -3.26, "lower_mark_eV": -5.5, "upper_mark_eV": -1.0}}, "states_at_the_fermi_level_per_eV_per_atom": 0.14, "mean_states_per_eV_per_atom_in_ranges_from_the_fermi_level": {"−1.5 to 0 eV": 0.58, "−0.3 to 0 eV": 0.15, "0 to 0.3 eV": 0.28, "0 to 1.5 eV": 0.32}, "shares_at_the_fermi_level_percent": {"Se 4p": 54, "Ni 3d": 23, "Cr 3d": 9, "Ag 4d": 3, "the rest": 11}, "states_at_the_fermi_level_per_eV_per_atom_of_its_element": {"Ag 4d": 0.025, "Ni 3d": 0.34, "Cr 3d": 0.065, "Se 4p": 0.14}}, "structure": {"cell": {"a": 6.316, "b": 10.819, "c": 6.885, "beta": 106.41}, "sites": [["Ag", "4g", 0, 0.173, 0], ["Ni", "2c", 0, 0, 0.5], ["Cr", "4h", 0, 0.3341, 0.5], ["Se", "4i", 0.248, 0, 0.2923], ["Se", "8j", 0.2237, 0.1617, 0.7071]], "relaxed_in": "r²SCAN", "starting_structure": "a calculated one from the Alexandria database"}, "ground_state": {"method": "r²SCAN", "program": "our DFT code", "energy_above_hull_meV_per_atom": 47, "magnetic_order": "antiferromagnetic"}, "notes_on_the_results": {"notes": ["Within 1.5 eV of the Fermi level the density of states, per eV and atom and averaged over about 0.1 eV, is highest (1.06) at −1.45 eV. Within 1.5 eV of the Fermi level it is lowest (0.008) at +1.10 eV.", "The remaining notes are on the crystal's structure and ground state.", "The ground state's bands, in r²SCAN, touch or overlap only slightly, and that functional can close a real gap."]}, "run_times": {"this_property": ["Our DFT code, r²SCAN single point with density of states (22 atoms, 144 k-points, 660-point k-mesh for the density of states, spin-polarised): 3.0 min on 16 vCPUs (AMD EPYC)."]}}